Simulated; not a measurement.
{"formula": "FeB2", "space_group": "P6_3/mmc", "property": "optical response and colour of a metal", "method": {"name": "r²SCAN", "program": "dft", "known_error": "In our tests on 21 metals, its reflectance near 633 nm missed the measured one by 4 percentage points in the median, but by 19 to 28 in copper, TiN and AuAl₂, and in an earlier test by 38 in VN."}, "notes": ["The spectrum is that of independent particles, without local fields or spin–orbit coupling. The free electrons' damping isn't calculated, but taken as 0.1 eV. The transitions between bands are smeared by 0.1 eV, and their lifetimes, which would smooth peaks and dips, are left out.", "A reflectance is a flat surface's at normal incidence, and the colour is that of its mirror reflection in daylight. They and ε are means over polarisations. The film is free-standing and has that mean ε, and the sunlight is AM1.5G. The sphere is far smaller than the wavelength, and a value for a range is a mean over photon energy.", "These are the figures of the magnetic order that is given, and can change much with that order. The plasma energy and colour can be far off if the moments are false.", "The lowest plasmon is taken as the first energy at which ε₁ rises through zero with an ε₂ under 2, or under 5 if that zero is sharp. The strongest peak of energy loss can lie far higher.", "The remaining notes are on the crystal's structure and ground state.", "r²SCAN puts the magnetic metals Cr, Fe and Co too low in energy beside many of their compounds, so one that has been made can seem unstable, most of all where that element is among its competing phases.", "r²SCAN can give a metal moments that are too large, or that the real one lacks, and can choose the wrong order."], "caution": "The crystal's structure or ground state is in some doubt; see the notes after the results.", "values": {"unscreened_plasma_energy_of_free_electrons_eV": 2.53, "least_unscreened_plasma_energy_over_polarisations_eV": 2.0, "polarisation_of_plasmon_and_onset": "along c", "lowest_plasmon_eV": 6.08, "interband_onset_eV": null, "reflectance_percent": {"450 nm": 49, "550 nm": 47, "633 nm": 47, "650 nm": 48}, "permittivity_at_633_nm": {"ε1": 12, "ε2": 19}, "interband_ε2": {"0.5 eV": 68, "0.75 eV": 17, "1 eV": 22, "1.25 eV": 24, "1.5 eV": 19, "2 eV": 19, "3 eV": 19, "5 eV": 8.8}, "colour_CIELAB": {"L*": 75, "a*": -1, "b*": -1, "C*": 2}, "sunlight_absorbed_by_an_opaque_piece_percent": 50, "daylight_through_a_10_nm_film_percent": 20, "width_of_hyperbolic_range_eV": 0.0, "absorption_of_a_small_sphere_in_water_um2_per_um3": {"400 to 700 nm": 9.9, "700 to 1350 nm": 4.9}, "mean_interband_ε2_from_800_to_2500_nm": 24}, "structure": {"cell": {"a": 2.8, "c": 6.704}, "sites": [["Fe", "2c", "1/3", "2/3", 0.25], ["B", "4f", "1/3", "2/3", 0.5559]], "relaxed_in": "r²SCAN", "starting_structure": "a calculated one from the Alexandria database"}, "ground_state": {"method": "r²SCAN", "program": "dft", "energy_above_hull_meV_per_atom": 68, "magnetic_order": "antiferromagnetic"}, "notes_on_the_results": {"notes": ["The free electrons' plasma energy is 2.53 eV (2.0 across c and 3.4 along c). The plasmon is given for light polarised along c, where the crystal conducts best. That polarisation's ε₁ first rises through zero at 0.70 eV, but with an ε₂ of 27 that is too damped to count as a plasmon. The lowest zero that is sharp, or has little loss, is the plasmon at 6.08 eV. By axis, the lowest plasmons are: none under 8 eV (a zero at 0.16 eV is too damped) across c and 6.08 eV (a zero at 0.70 eV is too damped) along c.", "Up to 8 eV, the mean ε₂ of the transitions between bands has local peaks of 24 at 1.2 eV, 25 at 2.4 eV and 12 at 5.3 eV. For light polarised along c, the ε₂ of the transitions between bands is already over 1 at 0.3 eV, the lowest energy that is looked at, so no onset is given. A clear window, in which it stays under 1 just above the plasmon, is looked for only where the plasmon lies under 5 eV.", "At 633 nm, by axis, ε is 8.6 + 15i across c and 18 + 28i along c. Depending on the polarisation, it reflects 44% across c and 54% along c, a contrast of 11 points by the unrounded values.", "Between 0.5 and 5 eV, a small sphere of it in water absorbs with its most prominent peak at 1.53 eV, where its cross-section for each volume is 7.0 μm² per μm³ and ε is 5.8 + 14i for the polarisation that absorbs most. By 5 eV that cross-section has risen further, to 44. The sphere's plasmon needs ε₁ near −3.5 and a small ε₂.", "From 2.69 eV to 5.91 eV, ε₁ is negative for one polarisation and positive for another, and that is the widest of several such stretches. But to count as hyperbolic it has to be larger in size than ε₂ in both, and no such range is 0.05 eV wide. Within that stretch it comes nearest at 5.04 eV, where ε is 5.9 + 10i across c and −5.5 + 6.1i along c.", "The remaining notes are on the crystal's structure and ground state.", "Another structure of this formula, one from the Materials Project in space group Pnma, lies 28 meV per atom below the crystal."]}, "run_times": {"this_property": ["r²SCAN single point with independent-particle optics (6 atoms, 2,592 k-points, 28 empty bands, spin-polarised): 33 min on 4 vCPUs (Intel Xeon)."]}}